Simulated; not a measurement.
{"formula": "CaMg2Ti2O7", "space_group": "Cmc2_1", "property": "phonon spectrum", "method": {"name": "harmonic phonons by finite displacements in r²SCAN", "program": "The DFT code for the forces and phonopy 4.13 for the interpolation, with our own scripts for the force constants and sums", "known_error": "In our tests of r²SCAN on insulators without moments, the highest optical frequency at Γ, without any longitudinal shift, was typically 1.3% from the measured one (91 crystals) and the entropy at 298 K 1.2% (62), with nine in ten within about 6 and 4%, but one soft polar mode was 30% too low."}, "notes": ["The force constants are from frozen waves at 6 distinct wavevectors, on a superlattice that is at least 10 Å across.", "The LO–TO splitting is from Born charges and ε∞ found by perturbation theory with r²SCAN.", "The optical frequencies at Γ are without the shift of the longitudinal modes.", "The sums over the modes are given whether or not the crystal survives to each temperature, and leave out anharmonicity and thermal expansion.", "An instability between the calculated wavevectors could be missed, as could a weak one to a uniform strain.", "The Debye temperature is that of a Debye spectrum with the same mean frequency, and can lie far from the usual one, which rests on the sound waves.", "The dispersion's lines are in the reciprocal axes of the conventional cell, and run from Γ up to the wave that doubles the primitive cell. A point with * is interpolated, which is least sure for the lowest branches, and can make a real mode imaginary. At ζ = 0 the longitudinal modes have their shift for that direction.", "Wavevectors q are in the reciprocal axes of the conventional cell.", "The remaining notes are on the crystal's structure and ground state.", "In a wide-gap oxide of Ti, V, Nb, Ta, Mo or W, the gap in r²SCAN is typically 0 to 15% below the measured edge of absorption, by our tests."], "values": {"has_imaginary_modes": false, "highest_frequency_cm-1": 792, "optical_frequencies_at_gamma_cm-1": [103, 114, 119, 121, 152, 156, 167, 181, 182, 185, 196, 214, 223, 227, 232, 235, 236, 248, 253, 260, 271, 276, 280, 288, 291, 296, 299, 311, 323, 324, 325, 331, 347, 361, 362, 380, 382, 382, 385, 395, 404, 422, 428, 433, 435, 436, 445, 458, 465, 487, 489, 490, 496, 496, 508, 510, 514, 525, 539, 543, 559, 563, 570, 589, 604, 713, 730, 767, 775], "highest_longitudinal_frequency_at_gamma_cm-1": 792, "frequencies_at_zone_boundary_cm-1": {"q = (1, 0, 0)": [78, 81, 88, 93, 115, 122, 136, 143, 145, 166, 169, 176, 179, 185, 206, 214, 221, 224, 242, 244, 250, 263, 269, 273, 279, 280, 287, 294, 297, 302, 306, 318, 336, 342, 344, 344, 358, 367, 374, 375, 393, 396, 397, 418, 421, 428, 430, 432, 440, 466, 476, 479, 489, 489, 493, 494, 503, 512, 514, 522, 537, 541, 548, 558, 574, 592, 601, 689, 739, 768, 775, 789], "q = (1/2, 1/2, 0)": [110, 122, 134, 137, 146, 153, 163, 167, 178, 179, 188, 191, 202, 205, 220, 223, 228, 244, 246, 258, 264, 269, 273, 277, 288, 290, 298, 300, 315, 318, 324, 338, 338, 356, 358, 363, 370, 372, 379, 381, 386, 388, 397, 402, 408, 416, 439, 444, 446, 450, 451, 458, 462, 471, 483, 491, 503, 515, 516, 526, 534, 538, 557, 559, 587, 588, 659, 661, 762, 765, 770, 771], "q = (0, 0, 1/2)": [110, 110, 127, 127, 133, 133, 165, 165, 188, 188, 192, 192, 210, 210, 211, 211, 231, 231, 251, 251, 269, 269, 278, 278, 287, 287, 316, 316, 322, 322, 335, 335, 341, 341, 351, 351, 365, 365, 381, 381, 402, 402, 409, 409, 422, 422, 425, 425, 440, 440, 454, 454, 479, 479, 500, 500, 522, 522, 524, 524, 529, 529, 548, 548, 582, 582, 662, 662, 766, 766, 766, 766], "q = (1/2, 1/2, 1/2)": [112, 112, 119, 119, 124, 124, 155, 155, 170, 170, 180, 180, 199, 199, 205, 205, 220, 220, 222, 222, 261, 261, 268, 268, 275, 275, 288, 288, 296, 296, 316, 316, 332, 332, 357, 357, 367, 367, 380, 380, 401, 401, 406, 406, 416, 416, 434, 434, 448, 448, 466, 466, 485, 485, 492, 492, 504, 504, 529, 529, 542, 542, 564, 564, 627, 627, 632, 632, 746, 746, 751, 751], "q = (1, 0, 1/2)": [115, 115, 132, 132, 149, 149, 152, 152, 173, 173, 186, 186, 209, 209, 227, 227, 245, 245, 251, 251, 275, 275, 285, 285, 290, 290, 299, 299, 306, 306, 329, 329, 340, 340, 357, 357, 364, 364, 375, 375, 382, 382, 421, 421, 424, 424, 438, 438, 450, 450, 458, 458, 486, 486, 501, 501, 508, 508, 526, 526, 535, 535, 537, 537, 583, 583, 658, 658, 763, 763, 775, 775]}, "dispersion_cm-1": {"(ζ, 0, 0)": {"ζ = 0": [0, 0, 0, 103, 114, 119, 121, 153, 156, 167, 181, 182, 185, 196, 214, 223, 227, 232, 235, 238, 248, 260, 271, 274, 280, 288, 288, 291, 299, 304, 311, 324, 325, 330, 331, 352, 361, 362, 380, 382, 385, 395, 400, 404, 428, 432, 433, 436, 445, 458, 465, 487, 488, 490, 494, 496, 508, 510, 514, 518, 525, 539, 559, 562, 570, 589, 604, 713, 714, 767, 775, 792], "ζ = 1/2*": [47, 48, 79, 99, 108, 120, 121, 147, 148, 172, 173, 179, 185, 205, 211, 212, 225, 225, 235, 239, 256, 259, 265, 273, 279, 286, 286, 292, 301, 305, 310, 319, 328, 335, 337, 352, 360, 367, 367, 379, 388, 400, 400, 415, 422, 423, 430, 439, 443, 462, 471, 483, 490, 491, 492, 494, 505, 511, 514, 520, 532, 537, 555, 561, 571, 590, 603, 696, 731, 767, 775, 791], "ζ = 1": [78, 81, 88, 93, 115, 122, 136, 143, 145, 166, 169, 176, 179, 185, 206, 214, 221, 224, 242, 244, 250, 263, 269, 273, 279, 280, 287, 294, 297, 302, 306, 318, 336, 342, 344, 344, 358, 367, 374, 375, 393, 396, 397, 418, 421, 428, 430, 432, 440, 466, 476, 479, 489, 489, 493, 494, 503, 512, 514, 522, 537, 541, 548, 558, 574, 592, 601, 689, 739, 768, 775, 789]}, "(0, ζ, 0)": {"ζ = 0": [0, 0, 0, 103, 114, 121, 152, 156, 167, 180, 181, 185, 196, 214, 214, 223, 232, 235, 236, 248, 253, 256, 271, 276, 277, 287, 288, 296, 299, 311, 314, 323, 324, 331, 347, 357, 362, 377, 381, 382, 382, 385, 404, 418, 422, 428, 435, 436, 445, 458, 465, 487, 488, 489, 496, 496, 497, 510, 513, 525, 539, 543, 553, 563, 570, 589, 599, 713, 730, 762, 770, 775], "ζ = 1/2*": [109, 124, 129, 144, 145, 151, 160, 170, 177, 181, 185, 193, 202, 205, 217, 226, 234, 242, 244, 253, 260, 273, 275, 283, 291, 294, 297, 301, 309, 313, 328, 330, 342, 355, 359, 366, 371, 372, 379, 381, 384, 389, 395, 404, 406, 421, 436, 439, 448, 450, 450, 461, 465, 471, 479, 491, 505, 513, 517, 528, 534, 536, 557, 560, 587, 588, 657, 663, 762, 765, 767, 773], "ζ = 1": [78, 81, 88, 93, 115, 122, 136, 143, 145, 166, 169, 176, 179, 185, 206, 214, 221, 224, 242, 244, 250, 263, 269, 273, 279, 280, 287, 294, 297, 302, 306, 318, 336, 342, 344, 344, 358, 367, 374, 375, 393, 396, 397, 418, 421, 428, 430, 432, 440, 466, 476, 479, 489, 489, 493, 494, 503, 512, 514, 522, 537, 541, 548, 558, 574, 592, 601, 689, 739, 768, 775, 789]}, "(0, 0, ζ)": {"ζ = 0": [0, 0, 0, 103, 119, 121, 133, 152, 156, 174, 181, 182, 196, 214, 223, 227, 231, 235, 236, 248, 251, 253, 260, 276, 280, 283, 291, 296, 298, 311, 322, 323, 325, 331, 347, 360, 361, 378, 380, 382, 382, 395, 404, 422, 427, 433, 435, 436, 445, 458, 462, 487, 489, 490, 492, 496, 496, 508, 514, 525, 530, 543, 559, 563, 570, 589, 604, 713, 730, 762, 767, 775], "ζ = 1/4*": [70, 76, 117, 134, 145, 146, 147, 155, 166, 175, 187, 189, 196, 197, 216, 222, 222, 237, 244, 248, 259, 264, 267, 275, 283, 288, 303, 305, 311, 311, 323, 330, 330, 337, 350, 353, 358, 381, 383, 383, 397, 398, 409, 418, 422, 429, 431, 436, 438, 452, 453, 463, 480, 488, 494, 505, 505, 513, 523, 524, 526, 536, 553, 564, 568, 588, 625, 696, 740, 764, 767, 777], "ζ = 1/2": [110, 110, 127, 127, 133, 133, 165, 165, 188, 188, 192, 192, 210, 210, 211, 211, 231, 231, 251, 251, 269, 269, 278, 278, 287, 287, 316, 316, 322, 322, 335, 335, 341, 341, 351, 351, 365, 365, 381, 381, 402, 402, 409, 409, 422, 422, 425, 425, 440, 440, 454, 454, 479, 479, 500, 500, 522, 522, 524, 524, 529, 529, 548, 548, 582, 582, 662, 662, 766, 766, 766, 766]}}, "density_of_states": {"bin_width_cm-1": 40, "percent_of_modes": [0, 0, 3, 7, 7, 8, 9, 9, 7, 8, 9, 7, 8, 7, 3, 2, 1, 1, 2, 3]}, "mean_frequency_cm-1": 372, "mean_frequency_by_element_cm-1": {"Ca": 228, "Mg": 304, "Ti": 306, "O": 430}, "debye_temperature_of_the_mean_frequency_K": 713, "widest_gap_cm-1": 0, "zero_point_energy_meV_per_atom": 69.1, "vibrational_free_energy_meV_per_atom": {"50 K": 69, "100 K": 68, "200 K": 62, "298 K": 48, "600 K": -30, "1000 K": -188}, "vibrational_entropy_J_per_K_mol_atoms": {"50 K": 0.5, "100 K": 2.9, "200 K": 10.0, "298 K": 16.8, "600 K": 31.7, "1000 K": 43.8}, "isochoric_heat_capacity_J_per_K_mol_atoms": {"50 K": 1.5, "100 K": 6.2, "200 K": 14.6, "298 K": 18.9, "600 K": 23.1, "1000 K": 24.2}, "isochoric_specific_heat_at_298_K_J_per_g_K": 0.764, "mean_on_site_force_constant_N_per_m": {"Ca": 147, "Mg": 155, "Ti": 339, "O": 200}, "rms_displacement_along_one_axis_at_298_K_Å": {"Ca": 0.078, "Mg": 0.08, "Ti": 0.066, "O": 0.075}, "rms_displacement_along_one_axis_at_0_K_Å": {"Ca": 0.047, "Mg": 0.052, "Ti": 0.04, "O": 0.055}, "rms_displacement_by_axis_at_298_K_Å": {"Ca": {"a": 0.073, "b": 0.082, "c": 0.078}, "Mg": {"a": 0.073, "b": 0.083, "c": 0.083}, "Ti": {"a": 0.064, "b": 0.067, "c": 0.066}, "O": {"a": 0.074, "b": 0.075, "c": 0.075}}}, "structure": {"cell": {"a": 17.934, "b": 5.277, "c": 5.393}, "sites": [["Ca", "4a", 0, 0.2367, 0], ["Mg", "8b", 0.1943, 0.2155, 0.114], ["Ti", "8b", 0.109, 0.2531, 0.5596], ["O", "4a", 0, 0.329, 0.5679], ["O", "8b", 0.0895, 0.0548, 0.2451], ["O", "8b", 0.1279, 0.4316, 0.8657], ["O", "8b", 0.2092, 0.1479, 0.4969]], "relaxed_in": "r²SCAN", "starting_structure": "a calculated one from the Open Quantum Materials Database"}, "ground_state": {"method": "r²SCAN", "program": "dft", "energy_above_hull_meV_per_atom": 51, "magnetic_order": "none"}, "notes_on_the_results": {"notes": ["The zone's boundary is listed only where a wave doubles the cell. The softest mode there has 47% of its kinetic energy on Ti, 27% on O and 20% on Ca, and moves the atoms mostly along c.", "The spectrum has no gap wider than 6 cm⁻¹."]}, "run_times": {"this_property": ["r²SCAN single point (24 atoms, 96 k-points): 54 s on 4 vCPUs (Intel Xeon).", "r²SCAN single point, 167 runs: from 7 s (24 atoms, 96 k-points) to 88 s (48 atoms, 48 k-points) on 16 vCPUs, summing to 1.8 h.", "r²SCAN DFPT permittivity and Born charges with their ground state (24 atoms, 36 k-points, further k-points of its own for the field's response): 35 s on 16 vCPUs (Intel Xeon).", "phonopy, phonon spectrum and thermal properties from given force constants (24 atoms): 10 s on 4 vCPUs (AMD EPYC).", "phonopy, phonon density of states from given force constants (24 atoms): 5 s on 4 vCPUs (AMD EPYC).", "phonopy, phonon dispersion from given force constants (24 atoms): 2 s on 4 vCPUs (AMD EPYC).", "Together these used 29 vCPU-hours."]}}